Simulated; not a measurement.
{"formula": "YNi4Ga", "space_group": "Cmmm", "property": "electric field gradients and quadrupole couplings", "method": {"name": "r²SCAN", "program": "our DFT code", "known_error": "In our tests on 74 crystals, 83 quadrupole couplings of various elements lay typically 10% from the measured ones, and within 25% four times in five, though small ones can be far off."}, "notes": ["The gradients are for atoms at rest. Vzz is the tensor's principal value of largest size. A coupling is the size of eQVzz/h, for the isotope's tabulated quadrupole moment Q (Stone, IAEA, INDC(NDS)-0833, 2021). A site's number counts its element's sites in the structure's order."], "caution": "Some of these results are doubtful; see the notes after them.", "structure": {"cell": {"a": 4.954, "b": 8.396, "c": 3.975}, "sites": [["Y", "2a", 0, 0, 0], ["Ni", "4f", 0.25, 0.25, 0.5], ["Ni", "4i", 0, 0.3304, 0], ["Ga", "2c", 0.5, 0, 0.5]], "relaxed_in": "r²SCAN", "starting_structure": "a guess, made by putting other elements into another crystal's structure, and relaxing or resizing it with learned potentials"}, "values": {"sites": {"Y": {"Vzz_1e21_V_per_m2": 8.05, "asymmetry": 0.37}, "Ni1": {"Vzz_1e21_V_per_m2": 2.14, "asymmetry": 0.98, "isotope": "61Ni", "quadrupole_coupling_size_MHz": 8.39, "highest_NQR_line_MHz": 4.82}, "Ni2": {"Vzz_1e21_V_per_m2": 0.59, "asymmetry": 0.38, "isotope": "61Ni", "quadrupole_coupling_size_MHz": 2.3, "highest_NQR_line_MHz": 1.18}, "Ga": {"Vzz_1e21_V_per_m2": 7.19, "asymmetry": 0.77, "Vzz_axis": "along a", "isotope": "69Ga", "quadrupole_coupling_size_MHz": 29.7, "highest_NQR_line_MHz": 16.3}}}, "ground_state": {"method": "r²SCAN", "program": "our DFT code", "energy_above_hull_meV_per_atom": 0, "magnetic_order": "none"}, "notes_on_the_results": {"notes": ["By Löwdin's projections, Ga's p orbital along the axis of Vzz holds 0.87 electrons, and the two across it 0.95 each on average. These counts move charge from anions to cations, so they compare only between sites with like neighbours, and to about 0.03 electron. In our tests an imbalance of under 0.2 electron followed the gradient poorly.", "The gradient at Ni1 and Ni2 is less sure than the known error says. In our repeats of gradients over 0.3 × 10²¹ V/m² that passed our other checks, our DFT code's and VASP's sizes differed by over a quarter at 17 of 48 sites of Ni and 12 of 44 of Ir, against 4% of all others.", "At Y, Ni1 and Ni2, a coarser mesh of k-points may change the gradient by up to a quarter, or by 0.04 × 10²¹ V/m² where it is small.", "Where the asymmetry is near 1, Vzz's sign and axis say little."]}, "run_times": {"this_property": ["Our DFT code, r²SCAN single point with electric field gradients (6 atoms, 4,800 k-points): 22 s on 16 vCPUs (AMD EPYC).", "Our DFT code, r²SCAN single point with electric field gradients (6 atoms, 2,304 k-points): 40 s on 4 vCPUs (AMD EPYC).", "Our DFT code, r²SCAN single point (6 atoms, 1,100 k-points): 34 s on 4 vCPUs (AMD EPYC).", "Together these used 11 vCPU-minutes."]}}